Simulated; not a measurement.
{"formula": "CaFe5O7", "space_group": "Cmcm", "property": "a calculation that gave no result", "of": {"calculation": "the dielectric response"}, "method": {"name": "the dielectric response, for the crystal as relaxed in r²SCAN+U (U = 2.5 eV on Fe)", "program": "dft"}, "notes": ["Perturbation theory here doesn't take r²SCAN+U with spin. So this calculation moves atoms for the vibrations and the Born charges, and takes the electronic permittivity from HSE06, or failing that from PBEsol. It also repeats the whole in PBEsol, for comparison.", "The remaining notes are on the crystal's structure and ground state.", "In our tests on oxides, the gap in r²SCAN with a U missed measured ones by 0.5 eV on average, and was about as often too wide as too narrow.", "r²SCAN+U can choose the wrong magnetic order, or give one to a crystal that really has none."], "caution": "The crystal's structure or ground state is in some doubt; see the notes after the results.", "structure": {"cell": {"a": 3.066, "b": 9.988, "c": 18.232}, "sites": [["Ca", "4c", 0, 0.2266, 0.25], ["Fe", "4a", 0, 0, 0], ["Fe", "8f", 0, 0.2677, 0.5756], ["Fe", "8f", 0, 0.4743, 0.1561], ["O", "4c", 0, 0.5584, 0.25], ["O", "8f", 0, 0.0977, 0.0983], ["O", "8f", 0, 0.1723, 0.6654], ["O", "8f", 0, 0.3519, 0.0319]], "relaxed_in": "r²SCAN+U (U = 2.5 eV on Fe)", "starting_structure": "a calculated one from the Materials Project"}, "ground_state": {"method": "r²SCAN+U", "program": "dft", "energy_above_hull_meV_per_atom": 25, "magnetic_order": "antiferromagnetic"}, "notes_on_the_results": {"notes": ["It was stopped before it finished.", "The remaining notes are on the crystal's structure and ground state.", "Another structure of this formula, one from the Materials Project in space group P2_1/m, lies 17 meV per atom below the crystal.", "The lowest calculated mixture of competing phases rests on the fitted energy of Fe, with which that metal's compounds are usually off by 0.1 eV for each of its atoms, and seldom by over 0.3. Alloys and other metal-rich compounds of Fe are left out in r²SCAN+U, and one of them might lower the mixture.", "In its magnetic order, a distortion shifts atoms by up to 0.01 Å, which is averaged out in the structure that is given."]}, "run_times": {"this_calculation": ["r²SCAN+U finite-difference Γ-point phonons with their ground state, unfinished (52 atoms, 40 k-points, spin-polarised): 5.2 h on 16 vCPUs (AMD EPYC)."]}}